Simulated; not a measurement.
{"formula": "Nb2V4Mo3", "space_group": "C2/m", "property": "magnetic moments under pressure", "method": {"name": "r²SCAN, from cells of slightly less and more volume with the shape and atoms relaxed, at 0 K", "program": "dft", "known_error": "In our tests of r²SCAN on three strongly magnetic metals, the net moment's fall with pressure was within 12% of the measured one in two of them, but three times too small in YFe₂, and in 29 crystals whose d ln m/d ln V was 1 or more, another meta-GGA found no magnetic order in half, and typically differed by a factor of two in the rest."}, "caution": "The crystal's structure or ground state is in some doubt; see the notes after the results.", "structure": {"cell": {"a": 9.328, "b": 4.393, "c": 8.063, "beta": 124.51}, "sites": [["Nb", "4i", 0.4476, 0, 0.7793], ["V", "4i", 0.1136, 0, 0.4512], ["V", "4i", 0.2131, 0, 0.882], ["Mo", "2a", 0, 0, 0], ["Mo", "4i", 0.3326, 0, 0.334]], "relaxed_in": "r²SCAN", "starting_structure": "a calculated one from the Alexandria database"}, "values": {"log_moment_slope_with_log_volume": 13.7, "hydrostatic_bulk_modulus_GPa": 194}, "ground_state": {"method": "r²SCAN", "program": "dft", "energy_above_hull_meV_per_atom": 64, "magnetic_order": "ferromagnetic", "kind_of_order_is_decided_in_this_method": false}, "notes_on_the_results": {"notes": ["With 2% less and more volume (steps of 0.02 in ln V), and the shape and atoms relaxed, in the same magnetic order, the pressure changes by +4.02 and −3.75 GPa, which is a bulk modulus of 194 GPa. Each 1% of volume changes a by 0.35%, b by 0.33% and c by 0.36%, and the angles too.", "The integral of the spin density's size, which is 0.25 μB per atom, changes by −29.88% when squeezed and by +24.92% when stretched, so d ln m/d ln V is 13.70. The net moment changes by −0.444 and +0.327 μB per formula unit.", "The remaining notes are on the crystal's structure and ground state.", "The magnetic order is undecided, since the lowest states are too close to rank with confidence. DFT often gives a metal weak moments that the real one lacks, so this one's may not be real."]}, "run_times": {"this_property": ["r²SCAN relaxation in a fixed cell, 11 runs (9 atoms, 648 k-points, spin-polarised): from 35 s (2 steps) to 88 s (4 steps) on 16 vCPUs, summing to 11 min."]}}